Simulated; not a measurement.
{"material": "amorphous Sm₂O₃ on 4H-SiC", "family": "amorphous insulators on GaN and silicon carbide", "design": {"channel": "4H-SiC", "host": "Sm", "guest": null, "share": 0.4, "nitrogen": 0}, "what": "one periodic stack of partly crystallised Sm₂O₃ and 4H-SiC(0001), with two interfaces", "formula": "Sm36C120H24O66Si120", "method": "Quenched from the melt with the learned potential PET-MAD, and partly relaxed in r²SCAN (our DFT code) with the channel's inner planes held. The barriers use this stack's line-up, HSE06 edges for the channel, and dielectric-dependent PBE0 edges for the vibrating glass. The channel is two mirrored halves, whose backs are capped with hydrogen and face each other across a gap.", "check_against_measurements": {"summary": "Barriers for holes were compared with 18 photoemission values from three groups, mostly of simple oxides on GaN. A change of insulator within one group's values was 0.63 eV off, against 1.03 eV for predicting no change, but among the metal oxides alone it was hardly better than predicting no change. Barriers for electrons failed the same check (1.6 eV off, no better than no change), and oxynitrides, the interface's own dipole and the other properties are unchecked.", "properties": {"barrier for holes": {"bar": "missed, with an error in a change of 0.63 eV, where 0.5 was allowed and predicting no change gives 1.03", "least_change_taken_as_resolved": "0.65 eV"}}, "failed": {"barrier for electrons": "an error in a change of 1.63 eV, against a bar of 0.50 and 1.60 for predicting no change"}}, "known_limit": "Against 12 measured cases on GaN and SiC, ten of this method's conduction edges were within about 0.8 eV, as often high as low. MgO's was about 3 eV too low, and that of an oxide of Al and Ti 1.5 eV too high. So a change in the barrier for electrons between insulators was no better than predicting none. Where our DFT code holds a lanthanide's 4f shell in the core, it uses pslibrary's PAW files with an added f projector. That projector was set by agreement with VASP, so a repeat in VASP isn't wholly independent.", "caveats": ["The learned potential treated Sm as Y. DFT has Sm with its 4f shell in the core, so the edges leave out any 4f levels.", "By our own rule, a cell is partly crystallised if its cations' strongest Bragg peak is over half a perfect crystal's. Glassy ones have 0.15 to 0.4 of it, and some lie between.", "The hybrid's gaps of these glasses can miss those of real films by about 2 eV either way. Silica's is 9.9 eV against a measured 8.9 (Afanas'ev and Stesmans, 2000), and MgO's barriers on GaN are 2.3 eV for holes and 0.1 for electrons, against a measured 1.2 and 2.8 (Supardan and colleagues, 2019)."], "caution": "Some of these results are doubtful; see the notes after them.", "quench_ps": 13.8, "partly_crystallised": true, "strongest_bragg_peak_of_the_cations": 0.666, "barriers_ev": {"electrons": -0.512, "holes": 2.387}, "r2scan_gap_at_one_k_point_ev": 1.46, "largest_force_left_ev_angstrom": 0.262, "structure_from_learned_potential": {"lattice_angstrom": [[9.228, 5.328, 0.0], [-9.228, 5.328, 0.0], [0.0, 0.0, 45.158]], "sites_fractional": [["Si", 0.9923, 0.4959, 0.6065], ["Si", 0.1712, 0.838, 0.6064], ["Si", 0.9998, 0.9993, 0.6088], ["Si", 0.165, 0.3356, 0.6089], ["Si", 0.3279, 0.6681, 0.6064], ["Si", 0.3359, 0.1685, 0.6087], ["Si", 0.499, 0.5027, 0.6073], ["Si", 0.6686, 0.8336, 0.6058], ["Si", 0.5063, 0.0059, 0.6072], ["Si", 0.6658, 0.3367, 0.6066], ["Si", 0.8379, 0.6696, 0.606], ["Si", 0.833, 0.1648, 0.6066], ["C", 0.162, 0.6661, 0.593], ["C", 0.3379, 0.0042, 0.5932], ["C", 0.1672, 0.1681, 0.5952], ["C", 0.3318, 0.5017, 0.5937], ["C", 0.4995, 0.8343, 0.5935], ["C", 0.4983, 0.3354, 0.5935], ["C", 0.6676, 0.6663, 0.5929], ["C", 0.8352, 0.9998, 0.5927], ["C", 0.6694, 0.171, 0.5927], ["C", 0.8311, 0.5009, 0.592], ["C", 0.0034, 0.837, 0.593], ["C", 0.9997, 0.3327, 0.5932], ["Si", 0.1656, 0.6664, 0.5511], ["Si", 0.3343, 0.0012, 0.5514], ["Si", 0.1666, 0.1668, 0.5522], ["Si", 0.3328, 0.4999, 0.5515], ["Si", 0.4997, 0.8336, 0.5513], ["Si", 0.4993, 0.3335, 0.5514], ["Si", 0.6667, 0.6662, 0.5511], ["Si", 0.8342, 0.0, 0.5511], ["Si", 0.6671, 0.1675, 0.5511], ["Si", 0.8328, 0.5, 0.5508], ["Si", 0.0006, 0.8344, 0.5512], ["Si", 0.0001, 0.333, 0.5514], ["C", 0.1667, 0.5, 0.5373], ["C", 0.3333, 0.8333, 0.5373], ["C", 0.1667, 1.0, 0.5373], ["C", 0.3333, 0.3333, 0.5373], ["C", 0.5, 0.6667, 0.5373], ["C", 0.5, 0.1667, 0.5373], ["C", 0.6667, 0.5, 0.5373], ["C", 0.8333, 0.8333, 0.5373], ["C", 0.6667, 1.0, 0.5373], ["C", 0.8333, 0.3333, 0.5373], ["C", 0.0, 0.6667, 0.5373], ["C", 0.0, 0.1667, 0.5373], ["Si", 0.1667, 0.5, 0.4953], ["Si", 0.3333, 0.8333, 0.4953], ["Si", 0.1667, 1.0, 0.4953], ["Si", 0.3333, 0.3333, 0.4953], ["Si", 0.5, 0.6667, 0.4953], ["Si", 0.5, 0.1667, 0.4953], ["Si", 0.6667, 0.5, 0.4953], ["Si", 0.8333, 0.8333, 0.4953], ["Si", 0.6667, 1.0, 0.4953], ["Si", 0.8333, 0.3333, 0.4953], ["Si", 0.0, 0.6667, 0.4953], ["Si", 0.0, 0.1667, 0.4953], ["C", 0.1667, 0.6667, 0.4814], ["C", 0.3333, 0.0, 0.4814], ["C", 0.1667, 0.1667, 0.4814], ["C", 0.3333, 0.5, 0.4814], ["C", 0.5, 0.8333, 0.4814], ["C", 0.5, 0.3333, 0.4814], ["C", 0.6667, 0.6667, 0.4814], ["C", 0.8333, 0.0, 0.4814], ["C", 0.6667, 0.1667, 0.4814], ["C", 0.8333, 0.5, 0.4814], ["C", 0.0, 0.8333, 0.4814], ["C", 0.0, 0.3333, 0.4814], ["Si", 0.1667, 0.6667, 0.4396], ["Si", 0.3333, 0.0, 0.4396], ["Si", 0.1667, 0.1667, 0.4396], ["Si", 0.3333, 0.5, 0.4396], ["Si", 0.5, 0.8333, 0.4396], ["Si", 0.5, 0.3333, 0.4396], ["Si", 0.6667, 0.6667, 0.4396], ["Si", 0.8333, 0.0, 0.4396], ["Si", 0.6667, 0.1667, 0.4396], ["Si", 0.8333, 0.5, 0.4396], ["Si", 0.0, 0.8333, 0.4396], ["Si", 0.0, 0.3333, 0.4396], ["C", 1.0, 0.5, 0.4258], ["C", 0.1667, 0.8333, 0.4258], ["C", 0.0, 0.0, 0.4258], ["C", 0.1667, 0.3333, 0.4258], ["C", 0.3333, 0.6667, 0.4258], ["C", 0.3333, 0.1667, 0.4258], ["C", 0.5, 0.5, 0.4258], ["C", 0.6667, 0.8333, 0.4258], ["C", 0.5, 1.0, 0.4258], ["C", 0.6667, 0.3333, 0.4258], ["C", 0.8333, 0.6667, 0.4258], ["C", 0.8333, 0.1667, 0.4258], ["Si", 1.0, 0.5, 0.3838], ["Si", 0.1667, 0.8333, 0.3838], ["Si", 0.0, 0.0, 0.3838], ["Si", 0.1667, 0.3333, 0.3838], ["Si", 0.3333, 0.6667, 0.3838], ["Si", 0.3333, 0.1667, 0.3838], ["Si", 0.5, 0.5, 0.3838], ["Si", 0.6667, 0.8333, 0.3838], ["Si", 0.5, 1.0, 0.3838], ["Si", 0.6667, 0.3333, 0.3838], ["Si", 0.8333, 0.6667, 0.3838], ["Si", 0.8333, 0.1667, 0.3838], ["C", 0.1667, 0.6667, 0.3699], ["C", 0.3333, 0.0, 0.3699], ["C", 0.1667, 0.1667, 0.3699], ["C", 0.3333, 0.5, 0.3699], ["C", 0.5, 0.8333, 0.3699], ["C", 0.5, 0.3333, 0.3699], ["C", 0.6667, 0.6667, 0.3699], ["C", 0.8333, 0.0, 0.3699], ["C", 0.6667, 0.1667, 0.3699], ["C", 0.8333, 0.5, 0.3699], ["C", 0.0, 0.8333, 0.3699], ["C", 0.0, 0.3333, 0.3699], ["H", 0.1667, 0.6667, 0.3462], ["H", 0.3333, 0.0, 0.3462], ["H", 0.1667, 0.1667, 0.3462], ["H", 0.3333, 0.5, 0.3462], ["H", 0.5, 0.8333, 0.3462], ["H", 0.5, 0.3333, 0.3462], ["H", 0.6667, 0.6667, 0.3462], ["H", 0.8333, 0.0, 0.3462], ["H", 0.6667, 0.1667, 0.3462], ["H", 0.8333, 0.5, 0.3462], ["H", 0.0, 0.8333, 0.3462], ["H", 0.0, 0.3333, 0.3462], ["Si", 0.0022, 0.498, 0.9994], ["Si", 0.1628, 0.8337, 0.0004], ["Si", 0.0063, 0.0057, 0.9991], ["Si", 0.1678, 0.3344, 0.9981], ["Si", 0.3342, 0.6686, 0.0085], ["Si", 0.338, 0.1702, 0.9995], ["Si", 0.5041, 0.5057, 0.9976], ["Si", 0.6716, 0.8391, 0.9991], ["Si", 0.4971, 0.0056, 0.9982], ["Si", 0.673, 0.3421, 0.9993], ["Si", 0.8338, 0.6754, 1.0], ["Si", 0.8329, 0.1674, 0.9987], ["C", 0.1661, 0.6665, 0.0144], ["C", 0.3321, 0.0003, 0.0139], ["C", 0.1713, 0.1721, 0.0136], ["C", 0.3345, 0.5011, 0.0134], ["C", 0.5017, 0.8385, 0.0128], ["C", 0.5044, 0.3397, 0.0131], ["C", 0.6655, 0.6708, 0.0139], ["C", 0.8361, 0.0037, 0.0135], ["C", 0.6665, 0.1692, 0.0129], ["C", 0.8395, 0.5071, 0.0135], ["C", 0.0008, 0.8379, 0.0145], ["C", 0.0007, 0.3325, 0.0131], ["Si", 0.1654, 0.6663, 0.0567], ["Si", 0.3332, 0.0007, 0.0555], ["Si", 0.1671, 0.1674, 0.0552], ["Si", 0.3335, 0.4988, 0.0561], ["Si", 0.5013, 0.8353, 0.0561], ["Si", 0.5012, 0.3348, 0.0551], ["Si", 0.6667, 0.6672, 0.0554], ["Si", 0.8343, 0.0007, 0.0552], ["Si", 0.6665, 0.1673, 0.055], ["Si", 0.8342, 0.501, 0.0553], ["Si", 0.0, 0.8347, 0.0557], ["Si", 0.9995, 0.3323, 0.0552], ["C", 0.1667, 0.5, 0.0696], ["C", 0.3333, 0.8333, 0.0696], ["C", 0.1667, 1.0, 0.0696], ["C", 0.3333, 0.3333, 0.0696], ["C", 0.5, 0.6667, 0.0696], ["C", 0.5, 0.1667, 0.0696], ["C", 0.6667, 0.5, 0.0696], ["C", 0.8333, 0.8333, 0.0696], ["C", 0.6667, 1.0, 0.0696], ["C", 0.8333, 0.3333, 0.0696], ["C", 0.0, 0.6667, 0.0696], ["C", 0.0, 0.1667, 0.0696], ["Si", 0.1667, 0.5, 0.1115], ["Si", 0.3333, 0.8333, 0.1115], ["Si", 0.1667, 1.0, 0.1115], ["Si", 0.3333, 0.3333, 0.1115], ["Si", 0.5, 0.6667, 0.1115], ["Si", 0.5, 0.1667, 0.1115], ["Si", 0.6667, 0.5, 0.1115], ["Si", 0.8333, 0.8333, 0.1115], ["Si", 0.6667, 1.0, 0.1115], ["Si", 0.8333, 0.3333, 0.1115], ["Si", 0.0, 0.6667, 0.1115], ["Si", 0.0, 0.1667, 0.1115], ["C", 0.1667, 0.6667, 0.1255], ["C", 0.3333, 0.0, 0.1255], ["C", 0.1667, 0.1667, 0.1255], ["C", 0.3333, 0.5, 0.1255], ["C", 0.5, 0.8333, 0.1255], ["C", 0.5, 0.3333, 0.1255], ["C", 0.6667, 0.6667, 0.1255], ["C", 0.8333, 0.0, 0.1255], ["C", 0.6667, 0.1667, 0.1255], ["C", 0.8333, 0.5, 0.1255], ["C", 0.0, 0.8333, 0.1255], ["C", 0.0, 0.3333, 0.1255], ["Si", 0.1667, 0.6667, 0.1673], ["Si", 0.3333, 0.0, 0.1673], ["Si", 0.1667, 0.1667, 0.1673], ["Si", 0.3333, 0.5, 0.1673], ["Si", 0.5, 0.8333, 0.1673], ["Si", 0.5, 0.3333, 0.1673], ["Si", 0.6667, 0.6667, 0.1673], ["Si", 0.8333, 0.0, 0.1673], ["Si", 0.6667, 0.1667, 0.1673], ["Si", 0.8333, 0.5, 0.1673], ["Si", 0.0, 0.8333, 0.1673], ["Si", 0.0, 0.3333, 0.1673], ["C", 1.0, 0.5, 0.1811], ["C", 0.1667, 0.8333, 0.1811], ["C", 0.0, 0.0, 0.1811], ["C", 0.1667, 0.3333, 0.1811], ["C", 0.3333, 0.6667, 0.1811], ["C", 0.3333, 0.1667, 0.1811], ["C", 0.5, 0.5, 0.1811], ["C", 0.6667, 0.8333, 0.1811], ["C", 0.5, 1.0, 0.1811], ["C", 0.6667, 0.3333, 0.1811], ["C", 0.8333, 0.6667, 0.1811], ["C", 0.8333, 0.1667, 0.1811], ["Si", 1.0, 0.5, 0.223], ["Si", 0.1667, 0.8333, 0.223], ["Si", 0.0, 0.0, 0.223], ["Si", 0.1667, 0.3333, 0.223], ["Si", 0.3333, 0.6667, 0.223], ["Si", 0.3333, 0.1667, 0.223], ["Si", 0.5, 0.5, 0.223], ["Si", 0.6667, 0.8333, 0.223], ["Si", 0.5, 1.0, 0.223], ["Si", 0.6667, 0.3333, 0.223], ["Si", 0.8333, 0.6667, 0.223], ["Si", 0.8333, 0.1667, 0.223], ["C", 0.1667, 0.6667, 0.237], ["C", 0.3333, 0.0, 0.237], ["C", 0.1667, 0.1667, 0.237], ["C", 0.3333, 0.5, 0.237], ["C", 0.5, 0.8333, 0.237], ["C", 0.5, 0.3333, 0.237], ["C", 0.6667, 0.6667, 0.237], ["C", 0.8333, 0.0, 0.237], ["C", 0.6667, 0.1667, 0.237], ["C", 0.8333, 0.5, 0.237], ["C", 0.0, 0.8333, 0.237], ["C", 0.0, 0.3333, 0.237], ["H", 0.1667, 0.6667, 0.2607], ["H", 0.3333, 0.0, 0.2607], ["H", 0.1667, 0.1667, 0.2607], ["H", 0.3333, 0.5, 0.2607], ["H", 0.5, 0.8333, 0.2607], ["H", 0.5, 0.3333, 0.2607], ["H", 0.6667, 0.6667, 0.2607], ["H", 0.8333, 0.0, 0.2607], ["H", 0.6667, 0.1667, 0.2607], ["H", 0.8333, 0.5, 0.2607], ["H", 0.0, 0.8333, 0.2607], ["H", 0.0, 0.3333, 0.2607], ["O", 0.0614, 0.2088, 0.9081], ["Sm", 0.7386, 0.2406, 0.6758], ["O", 0.167, 0.346, 0.6454], ["O", 0.423, 0.714, 0.8484], ["O", 0.3438, 0.1699, 0.6455], ["O", 0.8468, 0.4955, 0.8383], ["Sm", 0.9168, 0.4244, 0.7974], ["Sm", 0.3893, 0.4925, 0.741], ["O", 0.3099, 0.5201, 0.6971], ["O", 0.7446, 0.8063, 0.9036], ["O", 0.775, 0.9809, 0.7503], ["O", 0.0951, 0.6553, 0.9088], ["O", 0.9045, 0.2027, 0.6995], ["O", 0.7641, 0.1137, 0.8977], ["O", 0.0471, 0.0706, 0.7773], ["Sm", 0.1201, 0.4433, 0.9227], ["O", 0.7767, 0.4318, 0.7016], ["Sm", 0.287, 0.8803, 0.9287], ["O", 0.4693, 0.3074, 0.8246], ["Sm", 0.3658, 0.0021, 0.6745], ["O", 0.1787, 0.3468, 0.9622], ["Sm", 0.3714, 0.7124, 0.8028], ["O", 0.4657, 0.8499, 0.9101], ["O", 0.9917, 0.9875, 0.6456], ["O", 0.5494, 0.1301, 0.7091], ["O", 0.1941, 0.0358, 0.6965], ["O", 0.8268, 0.164, 0.9619], ["Sm", 0.2474, 0.2491, 0.8011], ["O", 0.6717, 0.8515, 0.9632], ["O", 0.4961, 0.5161, 0.962], ["O", 0.9721, 0.4792, 0.6422], ["Sm", 0.2925, 0.108, 0.8619], ["Sm", 0.211, 0.0542, 0.7445], ["O", 0.1007, 0.4447, 0.8694], ["O", 0.1492, 0.7187, 0.6975], ["Sm", 0.053, 0.8419, 0.804], ["O", 0.3831, 0.5001, 0.7965], ["Sm", 0.8177, 0.9848, 0.6754], ["O", 0.8256, 0.1493, 0.6424], ["O", 0.3819, 0.7007, 0.7519], ["O", 0.4224, 0.319, 0.8865], ["Sm", 0.6335, 0.3688, 0.8657], ["Sm", 0.8688, 0.0146, 0.9315], ["O", 0.1349, 0.6721, 0.8056], ["Sm", 0.5418, 0.9378, 0.7402], ["Sm", 0.3616, 0.4778, 0.863], ["O", 0.198, 0.2687, 0.7308], ["Sm", 0.7987, 0.9995, 0.7999], ["O", 0.8257, 0.6847, 0.9645], ["O", 0.6269, 0.5685, 0.7539], ["O", 0.0138, 0.495, 0.9632], ["O", 0.0246, 0.8029, 0.7535], ["Sm", 0.5428, 0.6928, 0.9292], ["O", 0.0148, 0.0157, 0.9635], ["Sm", 0.811, 0.7864, 0.7466], ["O", 0.56, 0.9498, 0.7958], ["Sm", 0.5762, 0.9431, 0.8693], ["O", 0.3388, 0.5092, 0.9098], ["Sm", 0.1284, 0.5212, 0.6744], ["Sm", 0.4858, 0.6912, 0.6707], ["O", 0.3355, 0.9387, 0.7542], ["O", 0.5129, 0.1087, 0.8535], ["O", 0.7595, 0.394, 0.905], ["O", 0.6706, 0.8289, 0.6419], ["O", 0.8072, 0.7776, 0.8019], ["O", 0.489, 0.408, 0.7036], ["O", 0.8183, 0.7818, 0.6977], ["Sm", 0.9686, 0.2106, 0.8637], ["O", 0.1836, 0.2397, 0.8469], ["O", 0.6651, 0.3459, 0.643], ["O", 0.7911, 0.9742, 0.8479], ["O", 0.4905, 0.0076, 0.962], ["O", 0.0281, 0.821, 0.8525], ["Sm", 0.8868, 0.5661, 0.9377], ["O", 0.5912, 0.8812, 0.6974], ["Sm", 0.6105, 0.5162, 0.8026], ["Sm", 0.0209, 0.8198, 0.675], ["O", 0.4997, 0.5105, 0.6442], ["O", 0.2539, 0.0364, 0.9063], ["O", 0.4023, 0.2437, 0.7649], ["O", 0.1851, 0.8511, 0.6425], ["O", 0.313, 0.667, 0.6431], ["Sm", 0.1627, 0.6975, 0.7448], ["O", 0.6128, 0.5698, 0.8516], ["O", 0.5211, 0.0207, 0.6433], ["O", 0.147, 0.8066, 0.9654], ["O", 0.6917, 0.3387, 0.7817], ["Sm", 0.8033, 0.7802, 0.8589], ["O", 0.6958, 0.3578, 0.9636], ["O", 0.0348, 0.4503, 0.7545], ["O", 0.9226, 0.2332, 0.8091], ["Sm", 0.0605, 0.6243, 0.8609], ["Sm", 0.2848, 0.2537, 0.9289], ["Sm", 0.6059, 0.3404, 0.7358], ["O", 0.8509, 0.6732, 0.6422], ["Sm", 0.4865, 0.1284, 0.801], ["O", 0.2538, 0.0379, 0.8119], ["Sm", 0.6686, 0.1851, 0.9335], ["Sm", 0.9857, 0.2245, 0.7435], ["O", 0.3488, 0.1699, 0.9641], ["Sm", 0.6828, 0.5219, 0.6724], ["Sm", 0.2767, 0.2844, 0.6798]]}, "structure_after_r2scan": {"lattice_angstrom": [[9.228, 5.328, 0.0], [-9.228, 5.328, 0.0], [0.0, 0.0, 45.158]], "sites_fractional": [["Si", 0.9972, 0.5025, 0.6063], ["Si", 0.1687, 0.835, 0.6047], ["Si", 0.0011, 0.9977, 0.6084], ["Si", 0.1648, 0.333, 0.608], ["Si", 0.3298, 0.6699, 0.6062], ["Si", 0.3364, 0.1653, 0.6076], ["Si", 0.4977, 0.4984, 0.6062], ["Si", 0.6635, 0.8289, 0.6057], ["Si", 0.5043, 0.0035, 0.6055], ["Si", 0.667, 0.3337, 0.6052], ["Si", 0.8337, 0.6668, 0.6048], ["Si", 0.8341, 0.165, 0.6062], ["C", 0.1647, 0.6666, 0.5919], ["C", 0.3362, 0.0013, 0.5922], ["C", 0.1672, 0.1664, 0.5945], ["C", 0.3313, 0.501, 0.5937], ["C", 0.4993, 0.8338, 0.5925], ["C", 0.4991, 0.333, 0.5927], ["C", 0.6648, 0.6642, 0.5921], ["C", 0.8337, 0.9974, 0.5934], ["C", 0.6697, 0.1684, 0.5921], ["C", 0.832, 0.5, 0.5917], ["C", 0.001, 0.8346, 0.5924], ["C", 1.0, 0.3342, 0.5935], ["Si", 0.1662, 0.6663, 0.5507], ["Si", 0.334, 0.0005, 0.5508], ["Si", 0.1665, 0.1663, 0.5519], ["Si", 0.3326, 0.5, 0.5514], ["Si", 0.4996, 0.8333, 0.5509], ["Si", 0.4996, 0.3332, 0.5511], ["Si", 0.666, 0.6658, 0.5508], ["Si", 0.8337, 0.9994, 0.5514], ["Si", 0.6673, 0.167, 0.5507], ["Si", 0.8331, 0.4998, 0.5506], ["Si", 0.0001, 0.834, 0.5509], ["Si", 0.0001, 0.3335, 0.5514], ["C", 0.1667, 0.5, 0.5373], ["C", 0.3333, 0.8333, 0.5373], ["C", 0.1667, 1.0, 0.5373], ["C", 0.3333, 0.3333, 0.5373], ["C", 0.5, 0.6667, 0.5373], ["C", 0.5, 0.1667, 0.5373], ["C", 0.6667, 0.5, 0.5373], ["C", 0.8333, 0.8333, 0.5373], ["C", 0.6667, 1.0, 0.5373], ["C", 0.8333, 0.3333, 0.5373], ["C", 0.0, 0.6667, 0.5373], ["C", 0.0, 0.1667, 0.5373], ["Si", 0.1667, 0.5, 0.4953], ["Si", 0.3333, 0.8333, 0.4953], ["Si", 0.1667, 1.0, 0.4953], ["Si", 0.3333, 0.3333, 0.4953], ["Si", 0.5, 0.6667, 0.4953], ["Si", 0.5, 0.1667, 0.4953], ["Si", 0.6667, 0.5, 0.4953], ["Si", 0.8333, 0.8333, 0.4953], ["Si", 0.6667, 1.0, 0.4953], ["Si", 0.8333, 0.3333, 0.4953], ["Si", 0.0, 0.6667, 0.4953], ["Si", 0.0, 0.1667, 0.4953], ["C", 0.1667, 0.6667, 0.4814], ["C", 0.3333, 0.0, 0.4814], ["C", 0.1667, 0.1667, 0.4814], ["C", 0.3333, 0.5, 0.4814], ["C", 0.5, 0.8333, 0.4814], ["C", 0.5, 0.3333, 0.4814], ["C", 0.6667, 0.6667, 0.4814], ["C", 0.8333, 0.0, 0.4814], ["C", 0.6667, 0.1667, 0.4814], ["C", 0.8333, 0.5, 0.4814], ["C", 0.0, 0.8333, 0.4814], ["C", 0.0, 0.3333, 0.4814], ["Si", 0.1667, 0.6667, 0.4396], ["Si", 0.3333, 0.0, 0.4396], ["Si", 0.1667, 0.1667, 0.4396], ["Si", 0.3333, 0.5, 0.4396], ["Si", 0.5, 0.8333, 0.4396], ["Si", 0.5, 0.3333, 0.4396], ["Si", 0.6667, 0.6667, 0.4396], ["Si", 0.8333, 0.0, 0.4396], ["Si", 0.6667, 0.1667, 0.4396], ["Si", 0.8333, 0.5, 0.4396], ["Si", 0.0, 0.8333, 0.4396], ["Si", 0.0, 0.3333, 0.4396], ["C", 1.0, 0.5, 0.4258], ["C", 0.1667, 0.8333, 0.4258], ["C", 0.0, 0.0, 0.4258], ["C", 0.1667, 0.3333, 0.4258], ["C", 0.3333, 0.6667, 0.4258], ["C", 0.3333, 0.1667, 0.4258], ["C", 0.5, 0.5, 0.4258], ["C", 0.6667, 0.8333, 0.4258], ["C", 0.5, 1.0, 0.4258], ["C", 0.6667, 0.3333, 0.4258], ["C", 0.8333, 0.6667, 0.4258], ["C", 0.8333, 0.1667, 0.4258], ["Si", 1.0, 0.5, 0.3838], ["Si", 0.1667, 0.8333, 0.3838], ["Si", 0.0, 0.0, 0.3838], ["Si", 0.1667, 0.3333, 0.3838], ["Si", 0.3333, 0.6667, 0.3838], ["Si", 0.3333, 0.1667, 0.3838], ["Si", 0.5, 0.5, 0.3838], ["Si", 0.6667, 0.8333, 0.3838], ["Si", 0.5, 1.0, 0.3838], ["Si", 0.6667, 0.3333, 0.3838], ["Si", 0.8333, 0.6667, 0.3838], ["Si", 0.8333, 0.1667, 0.3838], ["C", 0.1667, 0.6667, 0.3699], ["C", 0.3333, 0.0, 0.3699], ["C", 0.1667, 0.1667, 0.3699], ["C", 0.3333, 0.5, 0.3699], ["C", 0.5, 0.8333, 0.3699], ["C", 0.5, 0.3333, 0.3699], ["C", 0.6667, 0.6667, 0.3699], ["C", 0.8333, 0.0, 0.3699], ["C", 0.6667, 0.1667, 0.3699], ["C", 0.8333, 0.5, 0.3699], ["C", 0.0, 0.8333, 0.3699], ["C", 0.0, 0.3333, 0.3699], ["H", 0.1667, 0.6667, 0.3462], ["H", 0.3333, 0.0, 0.3462], ["H", 0.1667, 0.1667, 0.3462], ["H", 0.3333, 0.5, 0.3462], ["H", 0.5, 0.8333, 0.3462], ["H", 0.5, 0.3333, 0.3462], ["H", 0.6667, 0.6667, 0.3462], ["H", 0.8333, 0.0, 0.3462], ["H", 0.6667, 0.1667, 0.3462], ["H", 0.8333, 0.5, 0.3462], ["H", 0.0, 0.8333, 0.3462], ["H", 0.0, 0.3333, 0.3462], ["Si", 0.9994, 0.4952, 0.0009], ["Si", 0.1584, 0.828, 0.0011], ["Si", 0.0083, 0.0037, 0.9996], ["Si", 0.1663, 0.3313, 0.0], ["Si", 0.3332, 0.6657, 0.009], ["Si", 0.3389, 0.165, 0.0004], ["Si", 0.5, 0.4977, 0.9993], ["Si", 0.6662, 0.8313, 0.9995], ["Si", 0.495, 0.9988, 0.9996], ["Si", 0.6715, 0.3402, 0.9995], ["Si", 0.8308, 0.6733, 0.0009], ["Si", 0.8336, 0.1647, 0.9989], ["C", 0.1652, 0.6635, 0.015], ["C", 0.3295, 0.9944, 0.0144], ["C", 0.1722, 0.1694, 0.0142], ["C", 0.333, 0.4983, 0.0143], ["C", 0.5008, 0.8346, 0.0139], ["C", 0.5031, 0.3346, 0.0141], ["C", 0.6618, 0.6656, 0.0146], ["C", 0.8347, 0.9991, 0.0128], ["C", 0.6661, 0.1666, 0.0126], ["C", 0.8372, 0.5052, 0.0141], ["C", 0.9989, 0.8355, 0.0151], ["C", 0.9989, 0.3295, 0.014], ["Si", 0.1657, 0.6661, 0.057], ["Si", 0.3324, 0.9993, 0.0557], ["Si", 0.1674, 0.1668, 0.0555], ["Si", 0.3333, 0.4989, 0.0566], ["Si", 0.5008, 0.8342, 0.0566], ["Si", 0.5012, 0.3339, 0.0555], ["Si", 0.6659, 0.6663, 0.0557], ["Si", 0.834, 0.9997, 0.055], ["Si", 0.6664, 0.167, 0.055], ["Si", 0.8336, 0.5007, 0.0556], ["Si", 0.9998, 0.8345, 0.056], ["Si", 0.9989, 0.3315, 0.0556], ["C", 0.1667, 0.5, 0.0696], ["C", 0.3333, 0.8333, 0.0696], ["C", 0.1667, 1.0, 0.0696], ["C", 0.3333, 0.3333, 0.0696], ["C", 0.5, 0.6667, 0.0696], ["C", 0.5, 0.1667, 0.0696], ["C", 0.6667, 0.5, 0.0696], ["C", 0.8333, 0.8333, 0.0696], ["C", 0.6667, 1.0, 0.0696], ["C", 0.8333, 0.3333, 0.0696], ["C", 0.0, 0.6667, 0.0696], ["C", 0.0, 0.1667, 0.0696], ["Si", 0.1667, 0.5, 0.1115], ["Si", 0.3333, 0.8333, 0.1115], ["Si", 0.1667, 1.0, 0.1115], ["Si", 0.3333, 0.3333, 0.1115], ["Si", 0.5, 0.6667, 0.1115], ["Si", 0.5, 0.1667, 0.1115], ["Si", 0.6667, 0.5, 0.1115], ["Si", 0.8333, 0.8333, 0.1115], ["Si", 0.6667, 1.0, 0.1115], ["Si", 0.8333, 0.3333, 0.1115], ["Si", 0.0, 0.6667, 0.1115], ["Si", 0.0, 0.1667, 0.1115], ["C", 0.1667, 0.6667, 0.1255], ["C", 0.3333, 0.0, 0.1255], ["C", 0.1667, 0.1667, 0.1255], ["C", 0.3333, 0.5, 0.1255], ["C", 0.5, 0.8333, 0.1255], ["C", 0.5, 0.3333, 0.1255], ["C", 0.6667, 0.6667, 0.1255], ["C", 0.8333, 0.0, 0.1255], ["C", 0.6667, 0.1667, 0.1255], ["C", 0.8333, 0.5, 0.1255], ["C", 0.0, 0.8333, 0.1255], ["C", 0.0, 0.3333, 0.1255], ["Si", 0.1667, 0.6667, 0.1673], ["Si", 0.3333, 0.0, 0.1673], ["Si", 0.1667, 0.1667, 0.1673], ["Si", 0.3333, 0.5, 0.1673], ["Si", 0.5, 0.8333, 0.1673], ["Si", 0.5, 0.3333, 0.1673], ["Si", 0.6667, 0.6667, 0.1673], ["Si", 0.8333, 0.0, 0.1673], ["Si", 0.6667, 0.1667, 0.1673], ["Si", 0.8333, 0.5, 0.1673], ["Si", 0.0, 0.8333, 0.1673], ["Si", 0.0, 0.3333, 0.1673], ["C", 1.0, 0.5, 0.1811], ["C", 0.1667, 0.8333, 0.1811], ["C", 0.0, 0.0, 0.1811], ["C", 0.1667, 0.3333, 0.1811], ["C", 0.3333, 0.6667, 0.1811], ["C", 0.3333, 0.1667, 0.1811], ["C", 0.5, 0.5, 0.1811], ["C", 0.6667, 0.8333, 0.1811], ["C", 0.5, 1.0, 0.1811], ["C", 0.6667, 0.3333, 0.1811], ["C", 0.8333, 0.6667, 0.1811], ["C", 0.8333, 0.1667, 0.1811], ["Si", 1.0, 0.5, 0.223], ["Si", 0.1667, 0.8333, 0.223], ["Si", 0.0, 0.0, 0.223], ["Si", 0.1667, 0.3333, 0.223], ["Si", 0.3333, 0.6667, 0.223], ["Si", 0.3333, 0.1667, 0.223], ["Si", 0.5, 0.5, 0.223], ["Si", 0.6667, 0.8333, 0.223], ["Si", 0.5, 1.0, 0.223], ["Si", 0.6667, 0.3333, 0.223], ["Si", 0.8333, 0.6667, 0.223], ["Si", 0.8333, 0.1667, 0.223], ["C", 0.1667, 0.6667, 0.237], ["C", 0.3333, 0.0, 0.237], ["C", 0.1667, 0.1667, 0.237], ["C", 0.3333, 0.5, 0.237], ["C", 0.5, 0.8333, 0.237], ["C", 0.5, 0.3333, 0.237], ["C", 0.6667, 0.6667, 0.237], ["C", 0.8333, 0.0, 0.237], ["C", 0.6667, 0.1667, 0.237], ["C", 0.8333, 0.5, 0.237], ["C", 0.0, 0.8333, 0.237], ["C", 0.0, 0.3333, 0.237], ["H", 0.1667, 0.6667, 0.2607], ["H", 0.3333, 0.0, 0.2607], ["H", 0.1667, 0.1667, 0.2607], ["H", 0.3333, 0.5, 0.2607], ["H", 0.5, 0.8333, 0.2607], ["H", 0.5, 0.3333, 0.2607], ["H", 0.6667, 0.6667, 0.2607], ["H", 0.8333, 0.0, 0.2607], ["H", 0.6667, 0.1667, 0.2607], ["H", 0.8333, 0.5, 0.2607], ["H", 0.0, 0.8333, 0.2607], ["H", 0.0, 0.3333, 0.2607], ["O", 0.0447, 0.181, 0.9088], ["Sm", 0.6922, 0.1902, 0.6745], ["O", 0.1616, 0.3334, 0.6447], ["O", 0.361, 0.6792, 0.8508], ["O", 0.3459, 0.1619, 0.6435], ["O", 0.8127, 0.5007, 0.8334], ["Sm", 0.9282, 0.397, 0.8046], ["Sm", 0.3811, 0.4484, 0.7417], ["O", 0.2704, 0.4685, 0.6993], ["O", 0.7602, 0.7539, 0.9068], ["O", 0.7629, 0.9503, 0.7491], ["O", 0.1081, 0.6321, 0.9108], ["O", 0.8968, 0.1881, 0.6994], ["O", 0.7492, 0.0813, 0.8982], ["O", 0.0244, 0.9973, 0.7747], ["Sm", 0.0856, 0.4057, 0.9266], ["O", 0.783, 0.4062, 0.6998], ["Sm", 0.2892, 0.8588, 0.9315], ["O", 0.4506, 0.2746, 0.8274], ["Sm", 0.3503, 0.9132, 0.6749], ["O", 0.1742, 0.3394, 0.9642], ["Sm", 0.3664, 0.6846, 0.801], ["O", 0.4635, 0.8148, 0.9103], ["O", 0.9984, 0.9882, 0.6454], ["O", 0.5176, 0.0972, 0.7138], ["O", 0.1878, 0.9893, 0.6957], ["O", 0.8349, 0.1625, 0.9619], ["Sm", 0.2192, 0.2103, 0.8003], ["O", 0.6554, 0.8324, 0.9634], ["O", 0.4845, 0.4928, 0.9637], ["O", 0.9905, 0.5114, 0.6421], ["Sm", 0.2754, 0.0675, 0.8623], ["Sm", 0.2191, 0.0179, 0.7439], ["O", 0.0326, 0.4023, 0.8555], ["O", 0.1588, 0.685, 0.6956], ["Sm", 0.0474, 0.8008, 0.8022], ["O", 0.368, 0.4683, 0.7985], ["Sm", 0.8137, 0.9621, 0.6736], ["O", 0.8342, 0.1566, 0.6426], ["O", 0.3938, 0.6721, 0.7492], ["O", 0.4185, 0.2912, 0.8892], ["Sm", 0.629, 0.3415, 0.8672], ["Sm", 0.8559, 0.9766, 0.9329], ["O", 0.1307, 0.6361, 0.8043], ["Sm", 0.5375, 0.9153, 0.7405], ["Sm", 0.3529, 0.4377, 0.8614], ["O", 0.1839, 0.2209, 0.7347], ["Sm", 0.795, 0.954, 0.8008], ["O", 0.8187, 0.6884, 0.9658], ["O", 0.6301, 0.5374, 0.7541], ["O", 0.0051, 0.4896, 0.9649], ["O", 0.0205, 0.7548, 0.7497], ["Sm", 0.5346, 0.6538, 0.9284], ["O", 0.0286, 0.019, 0.9639], ["Sm", 0.8147, 0.761, 0.7459], ["O", 0.5629, 0.9163, 0.8018], ["Sm", 0.5668, 0.9099, 0.868], ["O", 0.309, 0.4741, 0.9085], ["Sm", 0.0613, 0.428, 0.6776], ["Sm", 0.4567, 0.6502, 0.6729], ["O", 0.3298, 0.8922, 0.7634], ["O", 0.5059, 0.0796, 0.855], ["O", 0.7746, 0.3817, 0.9057], ["O", 0.6526, 0.8138, 0.6417], ["O", 0.7996, 0.7398, 0.8029], ["O", 0.4775, 0.3765, 0.7034], ["O", 0.7978, 0.7515, 0.6965], ["Sm", 0.9509, 0.1698, 0.8642], ["O", 0.1696, 0.2012, 0.8487], ["O", 0.6679, 0.3345, 0.6415], ["O", 0.7862, 0.9293, 0.8503], ["O", 0.4876, 0.9884, 0.9635], ["O", 0.0574, 0.8069, 0.8535], ["Sm", 0.8889, 0.5752, 0.9372], ["O", 0.5545, 0.8745, 0.693], ["Sm", 0.6163, 0.4813, 0.804], ["Sm", 0.0112, 0.7705, 0.6752], ["O", 0.4934, 0.4964, 0.643], ["O", 0.2383, 0.0061, 0.909], ["O", 0.4049, 0.2247, 0.7665], ["O", 0.1761, 0.8419, 0.6406], ["O", 0.3229, 0.6815, 0.6428], ["Sm", 0.1578, 0.6478, 0.7435], ["O", 0.5923, 0.5473, 0.8542], ["O", 0.5187, 0.0176, 0.6417], ["O", 0.13, 0.7919, 0.9663], ["O", 0.6922, 0.2955, 0.7846], ["Sm", 0.8144, 0.7344, 0.8599], ["O", 0.6948, 0.3585, 0.9638], ["O", 0.0206, 0.4143, 0.7569], ["O", 0.9487, 0.1928, 0.8044], ["Sm", 0.1303, 0.6356, 0.862], ["Sm", 0.2678, 0.2261, 0.9306], ["Sm", 0.6173, 0.3201, 0.7375], ["O", 0.8354, 0.6678, 0.6408], ["Sm", 0.4792, 0.0944, 0.8019], ["O", 0.2412, 0.01, 0.8111], ["Sm", 0.6632, 0.1728, 0.9349], ["Sm", 0.9698, 0.1881, 0.7457], ["O", 0.3578, 0.1581, 0.9654], ["Sm", 0.6732, 0.5015, 0.6718], ["Sm", 0.2572, 0.235, 0.6781]]}, "definitions": "The barrier for holes is the channel's valence edge less the insulator's, and that for electrons is the insulator's conduction edge less the channel's. By our own rule, the glass's valence edge passes over one filled level for every 20 anions, which in oxides usually puts it 0.2 to 0.7 eV under the highest, and with nitrogen can put it further. Its conduction edge passes over up to as many empty levels that are spread over fewer than ten atoms.", "notes_on_the_results": {"caveats": ["Half or more of this design's stacks partly crystallised, so its mean barriers aren't those of a wholly amorphous insulator."]}, "run_times": ["r²SCAN and HSE06 on the channel's crystal in our DFT code (8 atoms): 8 s on 16 vCPUs (Intel Xeon).", "melt, quench and vibrations of the glass with PET-MAD, 6 runs (95 atoms): 1,280 to 1,773 s each on 4 vCPUs (AMD EPYC).", "r²SCAN relaxation of the glass in our DFT code, 6 runs (95 atoms): 160 to 521 s each on 16 vCPUs (AMD EPYC, Intel Xeon).", "levels of the glass in our DFT code, once with HSE06 and twice with dielectric-dependent PBE0, 6 runs (95 atoms): 225 to 435 s each on 16 vCPUs (AMD EPYC, Intel Xeon).", "melt and quench of the insulator on the channel with PET-MAD, 10 runs (270 atoms): 891 to 1,647 s each on 16 vCPUs (AMD EPYC, Intel Xeon).", "r²SCAN relaxation of the stack in our DFT code, 10 runs (366 atoms): 288 to 755 s each on 16 vCPUs (AMD EPYC, Intel Xeon)."]}